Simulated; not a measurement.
{"formula": "Ba2In5P5", "space_group": "Pnma", "property": "point defect", "of": {"defect": "Se on P's site", "site": ["P", "4c", 0.3849, 0.25, 0.5116]}, "method": {"name": "r²SCAN+rVV10 supercell at one k-point, searched from several starting structures in PBEsol, corrected for its size, and set against HSE06's band edges", "program": "VASP 6.6.1, with our DFT code for the band edges and the permittivity, and pydefect 0.10.1 for the correction"}, "notes": ["Only the nearest neighbours are listed, so longer bonds may be left out."], "caution": "The crystal's structure or ground state is in some doubt; see the notes after the results.", "values": {"host_band_gap_eV": 0.86, "stable_charges": [1, 0], "transition_levels": [{"charges": "+1/0", "above_valence_band_eV": 0.84, "below_conduction_band_eV": 0.02, "kind": "shallow donor"}], "formation_energy_with_fermi_level_at_valence_band_top_eV": {"+1": 0.64, "0": 1.48, "-1": 2.6}, "formation_energy_with_fermi_level_in_mid_gap_eV": 1.06, "growth_for_these_energies": {"favours_the_defect": "most", "chemical_potentials_from_elements_at_0_K_eV": {"Se": -2.33, "P": -0.68}, "in_equilibrium_with": ["solid InP from the Materials Project", "solid BaIn₄ from the Materials Project", "solid BaSe from the Materials Project"]}}, "structure": {"cell": {"a": 17.316, "b": 4.17, "c": 17.519}, "sites": [["Ba", "4c", 0.0196, 0.25, 0.1216], ["Ba", "4c", 0.0415, 0.25, 0.63], ["In", "4c", 0.1576, 0.25, 0.3102], ["In", "4c", 0.1717, 0.25, 0.9412], ["In", "4c", 0.2897, 0.25, 0.6258], ["In", "4c", 0.3134, 0.25, 0.2767], ["In", "4c", 0.3298, 0.25, 0.9725], ["P", "4c", 0.084, 0.25, 0.4412], ["P", "4c", 0.1046, 0.25, 0.8088], ["P", "4c", 0.3025, 0.25, 0.1249], ["P", "4c", 0.3849, 0.25, 0.5116], ["P", "4c", 0.3917, 0.25, 0.7353]], "relaxed_in": "r²SCAN+rVV10", "starting_structure": "a measured one from the Crystallography Open Database"}, "ground_state": {"method": "r²SCAN+rVV10", "program": "our DFT code", "energy_above_hull_meV_per_atom": 0, "magnetic_order": "none"}, "notes_on_the_results": {"notes": ["Charges from +1 to −1 were calculated, in a supercell of 144 atoms whose images lie 12.5 Å apart. There, at one mean-value k-point, away from Γ, VASP relaxed 13 defect structures with PBEsol, and then, with r²SCAN+rVV10, the best at each charge that the defect held. A relaxation stops, often at its first step in the second functional, once it is predicted to gain under 4 meV more in the first or 8 meV in the second, and that gain is counted. One that runs out of steps may have up to 50 meV left. The size correction (after Kumagai and Oba) uses a static permittivity of 18 to 22 by axis. Of three sites it is on the one that is lowest at a charge of +1, by 0.20 and 0.40 eV in PBEsol. Its other charges were started only there, and on another site its levels may differ. Of the five sites that P has, only three were calculated.", "Aligned by the mean electrostatic potential, HSE06's valence-band top lies 0.15 eV below r²SCAN+rVV10's, and its conduction-band bottom 0.14 eV above r²SCAN+rVV10's, whose gap is 0.57 eV with the supercell's settings. Unless it is said below, a deep level stays put while those edges move, so its depth changes by that edge's shift.", "The level (+1/0) is shallow: no deeper state of its electron was found by a search that began in PBEsol, and a hydrogen-like model with a calculated band mass of 0.47 free-electron masses binds it by roughly 0.016 eV. No negative state was found to be stable in the gap (though the crossing (+1/−1) lies only 0.13 eV inside the conduction band).", "At a charge of +1, it has 3 In at 2.73 to 2.79 Å, where P had 3 In at 2.61 Å.", "At a charge of −1 it or the atoms near it can rearrange, but the best such structure that was found misses being stable by 0.27 eV where it comes nearest: it has 3 In at 2.74 to 2.98 Å and 3 Ba at 3.20 to 3.33 Å, where P had 3 In at 2.61 Å and 3 Ba at 3.29 Å.", "At a charge of −1 the extra electrons spread widely from each of the search's usual starting structures that settled in PBEsol, whose conduction band lies too low. So four distorted starting structures were relaxed again at a k-point where that band lies 0.29 eV higher. The lowest structure that kept those electrons localised was relaxed in r²SCAN+rVV10 at the usual k-point, and kept them there too.", "The remaining notes are on the crystal's structure and ground state.", "At its size, the gap in r²SCAN+rVV10 is typically 20 to 40% too narrow, by our tests, and can be under half the real one."], "on_the_method": {"known_error": "Twenty donors' levels were 0.15 eV from measured ones on average, but the seven deeper than 0.1 eV were 0.4 off and the worst 1.4; formation energies were 0.5 eV off for Schottky and Frenkel pairs, nearly all in halides, and a like calculation of neutral oxygen vacancies was 0.8 eV off."}}, "run_times": {"this_property": ["Our DFT code, r²SCAN single point (48 atoms, 8 k-points): 37 s on 4 vCPUs (AMD EPYC).", "Our DFT code, r²SCAN single point (48 atoms, 40 k-points): 25 s on 16 vCPUs (AMD EPYC).", "Our DFT code, r²SCAN single point with band energies, 2 runs (48 atoms, 24 k-points): 30 s (bands at 5 k-points) and 77 s (bands at 68 k-points) on 16 vCPUs (AMD EPYC).", "Our DFT code, HSE06 single point with band energies (48 atoms, 5 k-points, bands at 1 k-point): 4.8 min on 32 vCPUs (AMD EPYC).", "Our DFT code, r²SCAN single point with band energies (48 atoms, 24 k-points, bands at 4 k-points): 43 s on 4 vCPUs (Intel Xeon 6975P-C).", "Our DFT code, r²SCAN DFPT Γ-point phonons, permittivity and Born charges with their ground state (48 atoms, 40 k-points, further k-points of its own for the field's response): 27 min on 16 vCPUs (AMD EPYC).", "pydefect, finite-size charge corrections, 16 runs: 2 to 4 s each on 4 vCPUs, summing to 45 s.", "Its runs, timed or not, include those on the perfect crystal, and any on an element, but not those behind its hull of competing phases."]}}